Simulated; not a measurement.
{"formula": "Mg2BrCl3", "space_group": "R-3m", "property": "point defect", "of": {"defect": "Ni on Mg's site", "site": ["Mg", "9e", 0.5, 0, 0]}, "method": {"name": "r²SCAN+rVV10 supercell at one k-point, searched from several starting structures in PBEsol, corrected for its size, and set against HSE06's band edges", "program": "VASP 6.6.1, with our DFT code for the band edges and the permittivity, and pydefect 0.10.1 for the correction", "known_error": "Twenty-nine levels of Ti to Cu, nearly all in tetrahedral semiconductors, were 0.2 eV from measured ones on average, but both in gaps of over 3.5 eV were 0.8 too high; formation energies were 0.5 eV off for Schottky and Frenkel pairs, nearly all in halides, and a like calculation of neutral oxygen vacancies was 0.8 eV off."}, "notes": ["Charges from +2 to −2 were calculated, in a supercell of 48 atoms whose images lie 10.4 Å apart. There, at one mean-value k-point, away from Γ, VASP relaxed 26 defect structures with PBEsol, and then, with r²SCAN+rVV10, the best at each charge that the defect held. A relaxation stops, often at its first step in the second functional, once it is predicted to gain under 4 meV more in the first or 8 meV in the second, and that gain is counted. One that runs out of steps may have up to 50 meV left. The size correction (after Kumagai and Oba) uses a static permittivity of 3.5 to 6.3 by axis. Of two sites it is on the one that is lowest at a charge of 0, by 0.26 eV in PBEsol. Its other charges were started only there, and on another site its levels may differ.", "The remaining notes are on the crystal's structure and ground state.", "The gap of a halide in r²SCAN+rVV10 is typically 25 to 35% too narrow, by our tests."], "caution": "Some of these results are doubtful; see the notes after them.", "structure": {"cell": {"a": 7.346, "c": 18.01}, "sites": [["Mg", "3a", 0, 0, 0], ["Mg", "9e", 0.5, 0, 0], ["Br", "6c", 0, 0, 0.2459], ["Cl", "18h", 0.1657, 0.8343, 0.5921]], "relaxed_in": "r²SCAN+rVV10", "starting_structure": "a calculated one from the Alexandria database"}, "values": {"host_band_gap_eV": 6.52, "stable_charges": [1, 0, -1, -2], "transition_levels": [{"charges": "+1/0", "above_valence_band_eV": 0.73, "below_conduction_band_eV": 5.79}, {"charges": "0/-1", "above_valence_band_eV": 4.66, "below_conduction_band_eV": 1.86}, {"charges": "-1/-2", "above_valence_band_eV": 6.32, "below_conduction_band_eV": 0.2}], "formation_energy_with_fermi_level_at_valence_band_top_eV": {"+2": -0.17, "+1": -0.39, "0": 0.35, "-1": 5.01, "-2": 11.32}, "formation_energy_with_fermi_level_in_mid_gap_eV": 0.35, "growth_for_these_energies": {"favours_the_defect": "most", "chemical_potentials_from_elements_at_0_K_eV": {"Ni": 0.0, "Mg": -2.97}, "in_equilibrium_with": ["Br₂ gas at 1000 K and 1 bar", "elemental Ni", "solid MgBr₂ from the Materials Project"]}, "unpaired_electrons": {"+1": 1, "0": 2, "-1": 1, "-2": 0}, "capture_of_a_carrier": {"charge_before": -1, "captures": "hole", "zero_phonon_line_eV": 4.66, "relaxation_energy_eV": 0.89, "mean_phonon_energy_meV": 24, "huang_rhys_factor": 36.6, "classical_barrier_to_nonradiative_capture_eV": 4.01, "emission_peak_if_radiative_eV": 3.77, "emission_width_at_300_K_eV": 0.52}}, "ground_state": {"method": "r²SCAN+rVV10", "program": "our DFT code", "energy_above_hull_meV_per_atom": 5, "magnetic_order": "none"}, "notes_on_the_results": {"notes": ["Aligned by the mean electrostatic potential, HSE06's valence-band top lies 0.54 eV below r²SCAN+rVV10's, and its conduction-band bottom 0.04 eV above r²SCAN+rVV10's, whose gap is 5.94 eV with the supercell's settings. Unless it is said below, a deep level stays put while those edges move, so its depth changes by that edge's shift.", "At a charge of 0, with two unpaired electrons and 82% of the atoms' spin on one Ni, it has 4 Cl at 2.43 Å and 2 Br at 2.56 Å, where Mg had 4 Cl at 2.50 Å and 2 Br at 2.64 Å. At a charge of −1, with one unpaired electron and 92% of the atoms' spin on one Ni, it has 4 Cl at 2.41 to 2.91 Å and 2 Br at 2.54 Å, where Mg had 4 Cl at 2.50 Å and 2 Br at 2.64 Å. At a charge of +1, with one unpaired electron and 76% of the atoms' spin on one Ni, it has 4 Cl at 2.33 to 2.42 Å and 2 Br at 2.39 Å, where Mg had 4 Cl at 2.50 Å and 2 Br at 2.64 Å. At a charge of −2, it has 1 Cl at 2.10 Å, 1 Br at 2.22 Å and 1 Mg at 2.36 Å, where Mg had 4 Cl at 2.50 Å and 2 Br at 2.64 Å (of which 1 Br is now 3.81 Å away and 3 Cl are now 2.92 to 3.78 Å away), and lies 1.4 Å off the site.", "These energies put the crystal 5 meV per atom above its competing phases of other formulas, which is within the functional's error, so it is taken as level with them, which narrows the chemical potentials' range or fixes them.", "At a charge of −1 the defect can capture a hole from the valence-band top, which frees 4.66 eV. The atoms then move, by 3.9 amu^½ Å in mass-weighted distance, and give 0.89 eV to phonons, so the emission peaks at 3.77 eV. Of that relaxation, 0.29 eV is the correction for the cell's size, mostly for the ions' polarisation beyond it. The motion and its forces are only those within the cell. By the forces that set off that motion, the phonons' mean energy is 24 meV, and so the Huang–Rhys factor is 37. That makes the band 0.35 eV wide at half its height in the cold, and 0.52 eV at 300 K. The two states' parabolas cross 4.0 eV up, which is the classical barrier to capture without light. Any error in HSE06's gap passes into these energies. Stiff modes rule the phonons' mean energy, so the Huang–Rhys factor is a lower bound. This isn't the light of a transition within Ni's own d or f shells, which wasn't calculated. The hole is taken from its band's edge, though by this method it first traps itself in this crystal, by 0.65 eV, which would lower the zero-phonon line by as much. In our tests in GaN, this method's emission peaks were 0.15 to 0.9 eV too low.", "Where Ni has a partly filled d or f shell, its levels are less sure, since r²SCAN misplaces such a shell. That near the conduction-band bottom, and at so high a charge, (−1/−2) may not lie in the gap at all, given the error of the correction for the cell's size.", "Br₂ and Cl₂ are taken as no richer than at 1000 K and 1 bar, and all else is at 0 K. With the Fermi level less than 0.39 eV above the valence-band top, or less than 1.51 eV below the conduction-band bottom, its energy is below zero, so it would form until it had pushed the Fermi level back.", "By this method, the last hole at a charge of +1 is bound hardly more deeply, if at all, than one that traps itself in the perfect crystal, which gains 0.65 eV with its self-interaction avoided. So it may belong or pass to the host, and that charge may not be stable. An electron that might trap itself beside it wasn't sought. Only the nearest neighbours are listed, so longer bonds may be left out. HSE06 often makes so wide a gap too narrow, by a few tenths of an eV or, in the widest, by over 2 eV, so levels may lie further from one edge or both than is given, and one just inside the true gap may be missed. The edges' error also passes into the formation energies of charged states, and of those with a shallow or localised carrier."]}, "run_times": {"this_property": ["Our DFT code, r²SCAN single point, 2 runs (12 atoms): 6 s (3×3×3 k-mesh) and 7 s (5×5×5 k-mesh) on 4 vCPUs.", "Our DFT code, r²SCAN single point with band energies, 3 runs (12 atoms): from 6 s (3×3×3 k-mesh, bands at 3 k-points) to 8 s (4×4×4 k-mesh, bands at 4 k-points) on 4 vCPUs, summing to 22 s.", "Our DFT code, HSE06 single point (12 atoms, 25 k-points): 17 s on 16 vCPUs (Intel Xeon).", "Our DFT code, r²SCAN DFPT Γ-point phonons, permittivity and Born charges with their ground state (12 atoms, 3×3×3 k-mesh, further k-points of its own for the field's response): 21 s on 16 vCPUs (Intel Xeon).", "pydefect, finite-size charge corrections, 25 runs: 2 to 3 s each on 4 vCPUs (AMD EPYC), summing to 54 s.", "Its runs, timed or not, include those on the perfect crystal, and any on an element, but not those behind its hull of competing phases."]}}